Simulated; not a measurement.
{"formula": "La6P5S", "space_group": "C2/m", "property": "orbital make-up of the electronic states", "method": {"name": "r²SCAN+rVV10, with Löwdin's projections of the states", "program": "our DFT code", "known_error": "In our tests on 61 crystals, our DFT code and VASP agreed within 0.05 eV on a centre and 1 point on a share nine times in ten, but another choice of orbitals often changes a share by 10 to 60% of itself, and typically moves a centre by 0.1 eV, or by 0.3 for an early metal's d and 0.7 for a metal's p."}, "notes": ["Our DFT code projects the states on free atoms' orbitals, made orthogonal by Löwdin's method, and our own script averages over energy, so counts and shares are approximate.", "A shell's centre is the mean energy of the middle 80% of its filled states, over all its element's atoms, and its marks are the means around their 10% and 90% points. Its count includes its share of the bonds, so a formally empty shell has one too.", "Energies are from the Fermi level, and states are counted down to −12 eV, or −17 for La 5d, P 3p and S 3p. A shell may have gaps between its marks, so its centre is a mean and needn't be a level. Weight in a distant band can pull a mark far out, and the centre too.", "Densities of states are of both spins, and are converged to about 5%, except beside narrow peaks and in dips. Those at the Fermi level are averaged over about 0.1 eV, so beside a steep edge they take in its tail.", "The rest of the states lies in shells that aren't named, such as most elements' outer s, or in no orbital, as between the atoms. Most metals' empty p shells aren't projected on, so their neighbours' counts and shares take in part of that weight.", "The d shell of La is wide enough to take in part of the neighbours' states, so its weight in the filled states and at the Fermi level can be too high.", "The f shell of La is empty in the free atom, so its count is mixed in from other states, and its weight in the filled states and at the Fermi level depends much on the projection."], "structure": {"cell": {"a": 7.37, "b": 12.771, "c": 7.369, "beta": 109.47}, "sites": [["La", "4i", 0.248, 0, 0.752], ["La", "8j", 0.248, 0.168, 0.2483], ["P", "2a", 0, 0, 0], ["P", "4g", 0, 0.3339, 0], ["P", "4h", 0, 0.1668, 0.5], ["S", "2d", 0, 0.5, 0.5]], "relaxed_in": "r²SCAN+rVV10", "starting_structure": "a calculated one from the Alexandria database"}, "values": {"filled_shells": {"La 5d": {"electrons_per_atom": 1.9, "centre_eV": null, "lower_mark_eV": null, "upper_mark_eV": -1.2}, "La 4f": {"electrons_per_atom": 0.2, "centre_eV": -2.04, "lower_mark_eV": -5.2, "upper_mark_eV": -1.0}, "P 3p": {"electrons_per_atom": 3.9, "centre_eV": -2.23, "lower_mark_eV": -3.2, "upper_mark_eV": -1.5}, "S 3p": {"electrons_per_atom": 4.6, "centre_eV": -4.01, "lower_mark_eV": -4.3, "upper_mark_eV": -2.8}}, "states_at_the_fermi_level_per_eV_per_atom": 0.2, "mean_states_per_eV_per_atom_in_ranges_from_the_fermi_level": {"−1.5 to 0 eV": 0.19, "−0.3 to 0 eV": 0.16, "0 to 0.3 eV": 0.24, "0 to 1.5 eV": 0.48}, "shares_at_the_fermi_level_percent": {"La 5d": 75, "P 3p": 11, "La 4f": 9, "S 3p": 1, "the rest": 4}, "states_at_the_fermi_level_per_eV_per_atom_of_its_element": {"La 5d": 0.3, "La 4f": 0.035, "P 3p": 0.055, "S 3p": 0.03}}, "ground_state": {"method": "r²SCAN+rVV10", "program": "our DFT code", "energy_above_hull_meV_per_atom": 0, "magnetic_order": "none"}, "notes_on_the_results": {"notes": ["Part of La 5d lies far down, among the s bands, which pull its lower mark down to −8.6 eV, and can pull its centre too, which comes out at −2.97 eV, so neither is given as a value.", "Within 1.5 eV of the Fermi level the density of states, per eV and atom and averaged over about 0.1 eV, is highest (0.84) at the lower end of that range. Unaveraged, it is under 0.002, as in a gap or a very light band, from about −1.05 to −0.80 eV."]}, "run_times": {"this_property": ["Our DFT code, r²SCAN+rVV10 single point with density of states (12 atoms, 180 k-points, 1,210-point k-mesh for the density of states): 52 s on 16 vCPUs (AMD EPYC)."]}}